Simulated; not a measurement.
{"formula": "LaRu4P12", "space_group": "Im-3", "property": "the elastic constants, and the bulk, shear and Young's moduli, in a hybrid", "method": {"name": "small strains in a hybrid, starting from the crystal as relaxed in HSEsol", "program": "dft", "run_in": "HSEsol", "as_run": ["The DFT code strained the relaxed crystal in HSEsol. Its stresses are corrected for a coarse k-mesh by runs of r²SCAN. r²SCAN has next to no gap there, so a second coarse mesh checks that correction."], "in_general": "The crystal is strained slightly along each independent direction, in the hybrid that relaxed it and its own magnetic order. Each cell's atoms are relaxed on a coarse k-mesh, and r²SCAN's change of stress on a fine one corrects for that, except in a magnetic or correlated insulator, or where a strain nearly closes r²SCAN's gap. The moduli are Hill's means at 0 K. The DFT code relaxes the crystal and each strained cell's atoms, and gives the stresses. Our own scripts combine them and fit the constants.", "caveats": ["Those differ slightly, which adds to the error of any difference between the runs, and can by itself fail a check."]}, "values": {"bulk_modulus_in_GPa": 196, "shear_modulus_in_GPa": 118, "Young's_modulus_in_GPa": 296}, "structure": {"cell": {"a": 7.988}, "sites": [["La", "2a", 0, 0, 0], ["Ru", "8c", 0.25, 0.25, 0.25], ["P", "24g", 0, 0.1443, 0.3586]], "relaxed_in": "HSEsol", "starting_structure": "a calculated one from the Materials Project"}, "notes_on_the_results": {"notes": ["The DFT code strained the relaxed crystal in HSEsol. Its stresses are corrected for a coarse k-mesh by runs of r²SCAN. r²SCAN has next to no gap there, so a second coarse mesh checks that correction.", "Elastic constants in GPa (atoms relaxed under strains of about 2%): C₁₁ = 348, C₁₂ = 120, C₄₄ = 121.", "A polycrystal, by Hill's mean: bulk modulus 196 GPa, shear modulus 118 GPa, Young's modulus 296 GPa, Poisson's ratio 0.25.", "With 125 k-points on the coarse mesh in place of 64, the bulk and shear moduli are 196 and 119 GPa, and single strains' stiffnesses move by up to 1%.", "Held at HSEsol's lattice and not its own, and with its atoms relaxed, r²SCAN gives a bulk modulus of 204 GPa and a shear modulus of 117 GPa."], "on_the_method": {"caveats": ["With 125 k-points on the coarse mesh in place of 64, the bulk and shear moduli are 196 and 119 GPa, and single strains' stiffnesses move by up to 1%."]}}, "run_times": {"this_calculation": ["r²SCAN relaxation in a fixed cell for the elastic constants, 3 runs (17 atoms, 9×9×9 k-mesh): from 20 s (3 steps) to 1.7 min (4 steps) on 16 vCPUs (AMD EPYC), summing to 3.4 min.", "HSEsol relaxation in a fixed cell for the elastic constants, 2 runs (17 atoms, 4×4×4 k-mesh, 4 steps): 3.8 to 4.1 min each on 16 vCPUs (AMD EPYC).", "r²SCAN single point for the elastic constants, 4 runs (17 atoms): from 8 s (4×4×4 k-mesh) to 10 s (5×5×5 k-mesh) on 4 vCPUs (AMD EPYC), summing to 36 s.", "r²SCAN single point for the elastic constants, 2 runs (17 atoms, 9×9×9 k-mesh): 17 to 26 s each on 16 vCPUs (AMD EPYC).", "HSEsol single point for the elastic constants (17 atoms, 5×5×5 k-mesh): 1.8 min on 32 vCPUs (AMD EPYC).", "HSEsol single point for the elastic constants (17 atoms, 5×5×5 k-mesh): 3.2 min on 16 vCPUs (AMD EPYC).", "Together these used 5.1 vCPU-hours."]}}